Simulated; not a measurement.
{"formula": "Ba2Pd3AuIn4", "space_group": "P-4m2", "property": "electron–phonon coupling and superconductivity", "method": {"name": "An attempt at harmonic phonons and their coupling to the electrons by linear response in r²SCAN, without spin–orbit coupling", "program": "dft", "known_error": "In our tests, several metals that have been made had an imaginary phonon in PBEsol, and of the 48 that didn't, three had one in r²SCAN."}, "values": {"electron_phonon_coupling_lambda": null, "superconducting_temperature_K": null}, "structure": {"cell": {"a": 4.898, "c": 10.495}, "sites": [["Ba", "2g", 0, 0.5, 0.2397], ["Pd", "1a", 0, 0, 0], ["Pd", "2g", 0, 0.5, 0.6201], ["Au", "1b", 0.5, 0.5, 0], ["In", "1c", 0.5, 0.5, 0.5], ["In", "1d", 0, 0, 0.5], ["In", "2g", 0, 0.5, 0.8777]], "relaxed_in": "r²SCAN", "starting_structure": "a calculated one from the Alexandria database"}, "ground_state": {"method": "r²SCAN", "program": "dft", "energy_above_hull_meV_per_atom": 22, "magnetic_order": "none"}, "notes_on_the_results": {"notes": ["No value is given. In r²SCAN it has an imaginary harmonic phonon, of 3.1i meV at Γ. The crystal may distort, or be held by its atoms' own motion, or the functional may be wrong. A mode this small can also come from too few k-points. Over the two modes of that frequency, In has 39% of the atoms' mean square displacement, Pd 36% and Au 21%. That displacement is 100% in the plane of a and b. Of the mean square motion between In and its nearest neighbours (Pd and Au), 1% is along the bonds and the rest across them. Spin–orbit coupling is left out, which may matter with Au."]}, "run_times": {"this_property": ["r²SCAN single point, 2 runs (10 atoms): 15 s (75 k-points) and 47 s (384 k-points) on 4 vCPUs (Intel Xeon).", "r²SCAN relaxation (10 atoms, 144 k-points, 6 steps): 50 s on 4 vCPUs (Intel Xeon).", "r²SCAN DFPT electron–phonon coupling with its ground state, Boltzmann resistivity and Eliashberg equations, stopped early after an imaginary phonon (10 atoms, 64 k-points, 8-point q-mesh): 2.9 min on 60 vCPUs (Intel Xeon).", "Together these used 3.0 vCPU-hours."]}}